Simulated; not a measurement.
{"formula": "Ba4Ru3NbO12", "space_group": "R-3m", "property": "orbital make-up of the electronic states", "method": {"name": "r²SCAN, with Löwdin's projections of the states", "program": "our DFT code", "known_error": "In our tests on 61 crystals, our DFT code and VASP agreed within 0.05 eV on a centre and 1 point on a share nine times in ten, but another choice of orbitals often changes a share by 10 to 60% of itself, and typically moves a centre by 0.1 eV, or by 0.3 for an early metal's d and 0.7 for a metal's p."}, "notes": ["Our DFT code projects the states on free atoms' orbitals, made orthogonal by Löwdin's method, and our own script averages over energy, so counts and shares are approximate.", "A shell's centre is the mean energy of the middle 80% of its filled states, over all its element's atoms, and its marks are the means around their 10% and 90% points. Its count includes its share of the bonds, so a formally empty shell has one too.", "What a shell has below the lowest energy that is counted, as in the 2s bands of N, O and F, is left out, so its count can be short.", "Energies are from the Fermi level, and states are counted down to −12 eV, or −17 for Ba 5p. A shell may have gaps between its marks, so its centre is a mean and needn't be a level. Weight in a distant band can pull a mark far out, and the centre too.", "Densities of states are of both spins, and are converged to about 5%, except beside narrow peaks and in dips. Those at the Fermi level are averaged over about 0.1 eV, so beside a steep edge they take in its tail.", "The rest of the states lies in shells that aren't named, such as most elements' outer s, or in no orbital, as between the atoms. Most metals' empty p shells aren't projected on, so their neighbours' counts and shares take in part of that weight.", "The empty d shell of Ba is projected on for the shares, and not for the counts.", "The d shell of Ba is wide enough to take in part of the neighbours' states, so its weight at the Fermi level can be too high.", "These states are calculated without spin–orbit coupling, which would split Ba 5p.", "The remaining notes are on the crystal's structure and ground state.", "Without a U, r²SCAN can turn an insulating oxide or halide with moments into a metal.", "r²SCAN can give a metal moments that are too large, or that the real one lacks, and can choose the wrong order."], "caution": "The crystal's structure or ground state is in some doubt; see the notes after the results.", "values": {"filled_shells": {"Ba 5p": {"electrons_per_atom": 5.9, "centre_eV": -12.51, "lower_mark_eV": -12.9, "upper_mark_eV": -11.2}, "Ru 4d": {"electrons_per_atom": 6.0, "centre_eV": -3.65, "lower_mark_eV": -6.8, "upper_mark_eV": -0.4}, "Nb 4d": {"electrons_per_atom": 2.6, "centre_eV": -5.37, "lower_mark_eV": -7.1, "upper_mark_eV": -2.2}, "O 2p": {"electrons_per_atom": 5.0, "centre_eV": -4.26, "lower_mark_eV": -6.5, "upper_mark_eV": -2.2}}, "states_at_the_fermi_level_per_eV_per_atom": 0.26, "mean_states_per_eV_per_atom_in_ranges_from_the_fermi_level": {"−1.5 to 0 eV": 0.35, "−0.3 to 0 eV": 0.27, "0 to 0.3 eV": 0.35, "0 to 1.5 eV": 0.17}, "shares_at_the_fermi_level_percent": {"Ru 4d": 62, "O 2p": 31, "Ba 5d": 3, "Nb 4d": 3, "the rest": 2}, "states_at_the_fermi_level_per_eV_per_atom_of_its_element": {"Ba 5d": 0.039, "Ru 4d": 1.06, "Nb 4d": 0.14, "O 2p": 0.13}}, "structure": {"cell": {"a": 5.767, "c": 28.645}, "sites": [["Ba", "6c", 0, 0, 0.2139], ["Ba", "6c", 0, 0, 0.3708], ["Ru", "3a", 0, 0, 0], ["Ru", "6c", 0, 0, 0.088], ["Nb", "3b", 0, 0, 0.5], ["O", "18h", 0.1564, 0.8436, 0.9556], ["O", "18h", 0.1643, 0.8357, 0.5394]], "relaxed_in": "r²SCAN", "starting_structure": "a calculated one from the Open Quantum Materials Database"}, "ground_state": {"method": "r²SCAN", "program": "our DFT code", "energy_above_hull_meV_per_atom": 0, "magnetic_order": "antiferromagnetic"}, "notes_on_the_results": {"notes": ["Within 1.5 eV of the Fermi level the density of states, per eV and atom and averaged over about 0.1 eV, is highest (0.58) at −0.50 eV. It stays above half of that from −1.03 to −0.23 eV. Within 1.5 eV of the Fermi level it is lowest (0.000) at the upper end of that range.", "The remaining notes are on the crystal's structure and ground state.", "The Ru ions lie on a symmetry axis and, by a rough count from the net moment, may have their d level partly filled. Uniform strains that split it led to no clearly lower state, but no run started from a Jahn–Teller distortion that alternates from ion to ion. So r²SCAN could have missed a gap that needs such a distortion, or an order of the orbitals or charges.", "In its magnetic order, a distortion shifts atoms by up to 0.02 Å, which is averaged out in the structure that is given.", "The ground state leaves out spin–orbit coupling, which is strong on Ru, and can change or remove the moments, and with them the order and any gap."]}, "run_times": {"this_property": ["Our DFT code, r²SCAN single point with density of states, 2 runs (40 atoms, 7×7×7 k-mesh, 13×13×13 k-mesh for the density of states, spin-polarised): 18 to 21 min each on 16 vCPUs (AMD EPYC).", "Of these, the runs added for the analysis of the shells (methods run: r²SCAN) used 4.9 vCPU-hours.", "Of these, the runs added for the analysis of the Fermi level (methods run: r²SCAN) used 5.7 vCPU-hours.", "A calculation may also rest on runs that weren't added for it."]}}